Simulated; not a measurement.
{"stack_from_the_bottom_up": "Cu(111) | Zr-terminated ZrSi(010)", "subject": "The electrical resistance and the adhesion of a clean, sharp join of two conductors, as at the floor of a via in a chip's wiring.", "series": ["Sharp joins with Cu(111) (what changes is the other conductor, and with it the match of the lattices)", "Sharp joins with Zr-terminated ZrSi(010) (what changes is the other conductor, and with it the match of the lattices)"], "method": {"structure": "Plane-wave PAW r²SCAN in our DFT code, at 0 K, with a smooth cutoff centred on 450 eV and no spin–orbit coupling. The slab has 135 atoms and 84 Å², with vacuum beyond it and a dipole correction. Its crystals share one plane lattice, at which each bulk was relaxed along the normal. Each lead's outer planes keep that bulk's spacing, and the upper ones move as one block. The rest was relaxed with 10 k-points in the plane and 0.2 eV of Gaussian smearing, without spin.", "search": "The learned potentials PET-MAD-XS and PET-MAD proposed forms, in 360 relaxations and short anneals. Those varied each crystal's translation and twin, and the number of each lead's atoms at its face (by whole formula units), which come from or go to its bulk. 2 of 2 independent searches ended within 0.01 J/m² of PET-MAD's lowest. r²SCAN relaxed 7 forms, and the lowest that kept both leads' crystals whole is given. The faces, their terminations and orientation, and the repeat were chosen, and not searched. The interfaces were kept sharp, so mixing and reaction weren't tried.", "resistance": "Landauer transmission at zero bias between two semi-infinite perfect crystals, from plane-wave PAW DFT in our DFT code, in r²SCAN, PBEsol and LAK (the meta-GGA of Lebeda, Aschebrock and Kümmel), all on one structure. The junction's potential comes from a slab of 276 atoms, with about 15 Å or more of each crystal, k-points that span 38 Å or more, a Gaussian smearing of 0.1 eV and no search for lower electronic states. Each crystal's potential comes from a bulk run of its own. The plane waves fade out smoothly around 450 eV in r²SCAN, 360 eV in PBEsol and 570 eV in LAK. The conductance per area, G, is averaged over the electrons' energies at 300 K, with the atoms at rest, and is summed over 72 inequivalent k-points in r²SCAN, on a fixed mesh of 14×10. With G₁ and G₂ the perfect crystals' ballistic conductances, the specific resistance is 1/G − (1/G₁ + 1/G₂)/2, a formula that takes the arriving electrons' directions to be randomised. 1 fΩ m² is 10⁻¹⁵ Ω m².", "adhesion": "The work of adhesion parts two materials. A bare lead is left with a perfect, pure face, for which any atoms come from or go to its bulk. Each half keeps the stack's plane lattice, and was shaken and relaxed by r²SCAN, with no search for reconstructions. The energies are single points with 20 k-points and 0.15 eV of smearing, extrapolated to none, each with a search for lower electronic states, which tries other magnetic orders in r²SCAN only. PBEsol and RPBE use r²SCAN's structures, scaled evenly to their own mean volume of the two leads."}, "checks_and_errors": {"resistance": "This method missed its lab check. On sharp joins of 27 pairs of elemental metals, the main method differed from the resistances measured in cold, mostly sputtered multilayers by a factor of 1.8 on average, with 16 too high, and several off by over threefold. A magnet counted by a quarter of the sum of its two spins' resistances. Without the 4 pairs that mix most in those samples the mean factor was 1.6. Where two pairs' measurements differ by over 75%, it ordered them rightly 83% of the time. Through a layer of h-BN it was many orders of magnitude under the one measurement, whose transferred sheet may not have been in clean contact. We found no usable measurement for a conducting liner, a residue or a compound's join. As a second code, SIESTA with TBtrans repeated 88 of our smaller junctions in PBEsol, on the same structures and by the same formula. Of those, 53 had a liner or residue, and 81 were drawn at random. It gave no result on 2 more. It hadn't finished 2 more. Our DFT code's whole resistance differed from SIESTA's by a median 1.9%, and by at most 17%.", "adhesion": "Works of adhesion missed our lab check, on 12 similar pairs, nearly all with Cu. Clean cells at 0 K differed from the measurements, most of which were made hot, by 99% of their size on average (10 too high).", "our_tests_of_these_stacks": "In 12 stacks, longer leads with refined k-points moved the resistance by under 4%, but by 9% through graphene. In eight, denser k-points moved the work by under 1%. Relaxing 4 Å more of each lead moved the work by up to 3%, and the resistance by up to 4% in six joins and by 5, 9 and 21% through three crystalline films. In 12 joins drawn at random, a search of twice the effort from another seed found a form over 0.01 J/m² lower once, by 0.02 J/m². Another orientation can change both values far more. ", "limits": "A real join is often rough, mixed or contaminated. A small repeat has no widely spaced misfit dislocations, and fixes the crystals' orientation and strain."}, "layers_in_r²SCAN": {"lower Cu": {"crystal": "fcc", "surface_cells": 15, "principal_strains_in_the_plane_percent": [1.5, -0.3], "strain_along_the_normal_percent": -0.4}, "upper ZrSi": {"crystal": "CrB type", "surface_cells": 6, "principal_strains_in_the_plane_percent": [0.3, -1.5], "strain_along_the_normal_percent": 0.2, "least_angle_between_its_closest_rows_and_those_of_the_crystal_below_deg": 0}, "atoms_added_to_the_lower_and_the_upper_lead's_perfect_face": [0, 0]}, "resistance": {"by_method": {"r²SCAN": {"specific_resistance_fOhm_m2": 3.98, "conductance_per_fOhm_m2": 0.1649, "perfect_crystal's_ballistic_conductance_per_fOhm_m2": {"lower Cu": 1.11, "upper ZrSi": 0.306}, "percent_of_channels_reflected": {"lower Cu": 85.2, "upper ZrSi": 46.2}, "percent_that_must_reflect_for_want_of_a_channel_at_the_same_wavevector_of_this_cell": {"lower Cu": 73.0, "upper ZrSi": 1.0}, "change_in_the_resistance_on_every_other_k_point_percent": -2.9}, "PBEsol": {"specific_resistance_fOhm_m2": 3.89, "conductance_per_fOhm_m2": 0.1689, "perfect_crystal's_ballistic_conductance_per_fOhm_m2": {"lower Cu": 1.11, "upper ZrSi": 0.317}, "percent_of_channels_reflected": {"lower Cu": 84.8, "upper ZrSi": 46.7}, "percent_that_must_reflect_for_want_of_a_channel_at_the_same_wavevector_of_this_cell": {"lower Cu": 72.0, "upper ZrSi": 0.0}, "change_in_the_resistance_on_every_other_k_point_percent": -2.2}, "LAK": {"specific_resistance_fOhm_m2": 3.99, "conductance_per_fOhm_m2": 0.1643, "perfect_crystal's_ballistic_conductance_per_fOhm_m2": {"lower Cu": 1.11, "upper ZrSi": 0.304}, "percent_of_channels_reflected": {"lower Cu": 85.2, "upper ZrSi": 45.9}, "percent_that_must_reflect_for_want_of_a_channel_at_the_same_wavevector_of_this_cell": {"lower Cu": 73.0, "upper ZrSi": 0.0}, "change_in_the_resistance_on_every_other_k_point_percent": -1.5}}, "range_across_methods_as_percent_of_their_mean": 2.4, "what_it_adds_to_a_via_of_10_by_10_nm_in_r²SCAN_ohm": 39.8, "specific_resistance_if_the_join_scattered_every_electron_at_random_from_r²SCAN's_leads_fOhm_m2": 2.08}, "adhesion": {"lower Cu | upper ZrSi": {"work_of_adhesion_J_m2": {"r²SCAN": 2.49, "PBEsol": 2.73, "RPBE": 1.94}, "work_functions_of_the_parted_faces_in_r²SCAN_eV": {"lower half": 4.83, "upper half": 3.08}}}, "bonds_and_charges_in_r²SCAN": {"lower Cu | upper ZrSi": {"spacing_of_the_two_first_layers_A": 2.26, "their_ranges_of_heights_A": [0.73, 0.06], "pairs_of_the_two_materials": {"Cu-Si": {"shortest_A": 2.42, "within_2.92_A": {"per_nm2": 3.6, "mean_A": 2.55}}, "Cu-Zr": {"shortest_A": 2.59, "within_3.32_A": {"per_nm2": 28.6, "mean_A": 2.89}}}, "atoms_at_the_interface": {"lower Cu": {"Cu": {"atoms": 15, "mean_bader_charge_e": -0.17}}, "upper ZrSi": {"Zr": {"atoms": 6, "mean_bader_charge_e": 1.45}}}}, "the leads' deeper relaxed planes": {"lower Cu": {"Cu": {"atoms": 30, "mean_bader_charge_e": 0.0}}, "upper ZrSi": {"Si": {"atoms": 12, "mean_bader_charge_e": -1.35}, "Zr": {"atoms": 12, "mean_bader_charge_e": 1.34}}}, "net_bader_charge_e_per_nm2": {"lower Cu": -3.0, "upper ZrSi": 3.0}}, "notes": ["r²SCAN found moments of up to 0.3 μB in the upper half, counting the slab's far faces. The other methods' single points lost them, so those moments may be an artefact of r²SCAN."], "structure": {"about": "The relaxed slab. Its first 30 atoms and its next 24 are perfect crystal, which the lower and the upper lead continue.", "cell_A": [[7.5613, 0.0, 0.0], [-3.7806, 11.1145, 0.0], [0.0, 0.0, 35.0]], "atoms_A": [["Cu", 2.52, 3.051, 8.556], ["Cu", 1.26, 5.274, 8.556], ["Cu", 0.0, 7.497, 8.556], ["Cu", -1.26, 9.72, 8.556], ["Cu", 1.26, 0.828, 8.556], ["Cu", 0.0, 3.051, 8.556], ["Cu", -1.26, 5.274, 8.556], ["Cu", -2.52, 7.497, 8.556], ["Cu", 3.781, 9.72, 8.556], ["Cu", 6.301, 0.828, 8.556], ["Cu", 5.041, 3.051, 8.556], ["Cu", 3.781, 5.274, 8.556], ["Cu", 2.52, 7.497, 8.556], ["Cu", 1.26, 9.72, 8.556], ["Cu", 3.781, 0.828, 8.556], ["Cu", 1.26, 3.814, 6.5], ["Cu", 0.0, 6.037, 6.5], ["Cu", -1.26, 8.26, 6.5], ["Cu", -2.52, 10.482, 6.5], ["Cu", 0.0, 1.591, 6.5], ["Cu", -1.26, 3.814, 6.5], ["Cu", 5.041, 6.037, 6.5], ["Cu", 3.781, 8.26, 6.5], ["Cu", 2.52, 10.482, 6.5], ["Cu", 5.041, 1.591, 6.5], ["Cu", 3.781, 3.814, 6.5], ["Cu", 2.52, 6.037, 6.5], ["Cu", 1.26, 8.26, 6.5], ["Cu", 0.0, 10.482, 6.5], ["Cu", 2.52, 1.591, 6.5], ["Si", 5.662, 3.381, 24.233], ["Si", 1.881, 3.381, 24.233], ["Si", 1.881, 10.79, 24.233], ["Si", -1.899, 10.79, 24.233], ["Si", 1.881, 7.085, 24.233], ["Si", -1.899, 7.085, 24.233], ["Zr", -0.009, 5.233, 24.903], ["Zr", 3.772, 5.233, 24.903], ["Zr", -0.009, 1.528, 24.903], ["Zr", 3.772, 1.528, 24.903], ["Zr", 3.772, 8.938, 24.903], ["Zr", -0.009, 8.938, 24.903], ["Zr", 5.662, 3.381, 26.988], ["Zr", 1.881, 3.381, 26.988], ["Zr", 1.881, 10.79, 26.988], ["Zr", -1.899, 10.79, 26.988], ["Zr", 1.881, 7.085, 26.988], ["Zr", -1.899, 7.085, 26.988], ["Si", -0.009, 5.233, 27.658], ["Si", 3.772, 5.233, 27.658], ["Si", -0.009, 1.528, 27.658], ["Si", 3.772, 1.528, 27.658], ["Si", 3.772, 8.938, 27.658], ["Si", -0.009, 8.938, 27.658], ["Cu", 6.3, 0.828, 14.713], ["Cu", 4.998, 3.018, 14.532], ["Cu", 3.774, 5.23, 15.261], ["Cu", 2.549, 7.443, 14.527], ["Cu", 1.249, 9.604, 14.74], ["Cu", 3.774, 0.833, 15.089], ["Cu", 2.551, 3.017, 14.533], ["Cu", 1.268, 5.223, 14.824], ["Cu", -0.006, 7.424, 14.74], ["Cu", -1.261, 9.605, 14.741], ["Cu", 1.25, 0.826, 14.711], ["Cu", -0.006, 3.026, 14.74], ["Cu", -1.279, 5.224, 14.827], ["Cu", 5.0, 7.444, 14.527], ["Cu", 3.774, 9.608, 15.121], ["Cu", 5.027, 1.493, 12.644], ["Cu", 3.777, 3.761, 12.569], ["Cu", 2.529, 5.922, 12.663], ["Cu", 1.237, 8.205, 12.62], ["Cu", -0.003, 10.436, 12.738], ["Cu", 2.531, 1.493, 12.645], ["Cu", 1.236, 3.765, 12.637], ["Cu", -0.002, 5.97, 12.695], ["Cu", -1.243, 8.205, 12.621], ["Cu", -2.544, 10.401, 12.733], ["Cu", -0.002, 1.536, 12.637], ["Cu", -1.241, 3.764, 12.638], ["Cu", 5.03, 5.922, 12.663], ["Cu", 3.778, 8.218, 12.57], ["Cu", 2.541, 10.4, 12.736], ["Cu", 3.78, 2.265, 10.589], ["Cu", 2.511, 4.504, 10.581], ["Cu", 1.26, 6.729, 10.611], ["Cu", -0.001, 8.965, 10.6], ["Cu", 2.514, 0.043, 10.626], ["Cu", 1.262, 2.284, 10.6], ["Cu", -0.001, 4.515, 10.598], ["Cu", -1.262, 6.729, 10.611], ["Cu", -2.515, 8.966, 10.591], ["Cu", -0.001, 0.052, 10.628], ["Cu", 6.297, 2.284, 10.599], ["Cu", 5.048, 4.504, 10.582], ["Cu", 3.779, 6.719, 10.602], ["Cu", 2.513, 8.967, 10.591], ["Cu", 5.045, 0.042, 10.627], ["Zr", 1.897, 3.379, 17.017], ["Zr", 5.646, 3.379, 17.017], ["Zr", -1.899, 10.792, 17.075], ["Zr", 1.882, 10.792, 17.075], ["Zr", -1.914, 7.083, 17.012], ["Zr", 1.897, 7.083, 17.012], ["Si", 3.772, 5.232, 17.677], ["Si", -0.009, 5.23, 17.477], ["Si", 3.772, 1.518, 17.627], ["Si", -0.009, 1.539, 17.557], ["Si", -0.009, 8.927, 17.543], ["Si", 3.772, 8.948, 17.627], ["Si", 3.772, 3.376, 19.244], ["Si", -0.009, 3.39, 19.198], ["Si", -0.009, 10.784, 19.24], ["Si", 3.772, 10.796, 19.243], ["Si", -0.009, 7.076, 19.193], ["Si", 3.772, 7.09, 19.242], ["Zr", 5.665, 5.233, 19.891], ["Zr", 1.878, 5.234, 19.891], ["Zr", 5.665, 1.533, 19.894], ["Zr", 1.878, 1.533, 19.894], ["Zr", 1.878, 8.933, 19.892], ["Zr", -1.896, 8.933, 19.892], ["Zr", 3.772, 3.382, 21.998], ["Zr", -0.009, 3.382, 21.986], ["Zr", -0.009, 10.791, 21.997], ["Zr", 3.772, 10.789, 21.998], ["Zr", -0.009, 7.084, 21.984], ["Zr", 3.772, 7.084, 21.997], ["Si", 5.664, 5.233, 22.654], ["Si", 1.879, 5.233, 22.654], ["Si", 5.663, 1.529, 22.656], ["Si", 1.88, 1.529, 22.656], ["Si", 1.88, 8.937, 22.656], ["Si", -1.898, 8.937, 22.656]]}, "run_times": ["r²SCAN relaxation of a bulk crystal, in our DFT code (1 atoms): 5 s on 8 vCPUs (AMD EPYC).", "r²SCAN relaxation of a bulk crystal, in our DFT code (4 atoms): 19 s on 16 vCPUs (Intel Xeon).", "r²SCAN relaxation of the bulk crystals on their common plane lattice, in our DFT code (4 atoms): 45 s on 16 vCPUs (AMD EPYC).", "search for the stack's forms with the learned potentials PET-MAD-XS and PET-MAD, 2 runs (135 atoms): 401 to 410 s each on 16 vCPUs (Intel Xeon).", "r²SCAN relaxation of the stack, in our DFT code, 7 runs (132 to 135 atoms): 362 to 1,256 s each on 16 vCPUs (AMD EPYC).", "r²SCAN single point of a strained bulk crystal, in our DFT code (1 atoms): 37 s on 16 vCPUs (Intel Xeon).", "r²SCAN single point, in our DFT code (135 atoms): 786 s on 32 vCPUs (AMD EPYC).", "r²SCAN relaxation of one of the parted halves, in our DFT code, 2 runs (60 to 75 atoms): 64 to 67 s each on 16 vCPUs (AMD EPYC).", "r²SCAN single point, in our DFT code, 2 runs (60 to 75 atoms): 663 to 2,351 s each on 16 vCPUs (AMD EPYC, Intel Xeon).", "PBEsol relaxation of a bulk crystal, in our DFT code (1 atoms): 5 s on 8 vCPUs (AMD EPYC).", "PBEsol relaxation of a bulk crystal, in our DFT code (4 atoms): 15 s on 16 vCPUs (AMD EPYC).", "PBEsol single point, in our DFT code, 2 runs (60 to 75 atoms): 131 to 331 s each on 16 vCPUs (AMD EPYC).", "RPBE relaxation of a bulk crystal, in our DFT code (1 atoms): 5 s on 8 vCPUs (AMD EPYC).", "RPBE relaxation of a bulk crystal, in our DFT code (4 atoms): 43 s on 16 vCPUs (Intel Xeon).", "RPBE single point, in our DFT code, 2 runs (60 to 75 atoms): 285 to 470 s each on 16 vCPUs (Intel Xeon).", "PBEsol single point, in our DFT code (135 atoms): 32 s on one H100.", "RPBE single point, in our DFT code (135 atoms): 35 s on one H100.", "r²SCAN transmission in our DFT code (276 atoms): 150 s on one H100.", "PBEsol transmission in our DFT code (276 atoms): 130 s on one H100.", "LAK transmission in our DFT code (276 atoms): 246 s on one H100."]}